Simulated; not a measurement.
{"title": "A matched pair for the selective deposition of Mo: Mo(MeCp)(CO)₂(NO), with SiMe₂(NMe₂)₂ as the inhibitor, on Mo(110) and on SiO₂", "precursor": "Mo(MeCp)(CO)₂(NO) [dicarbonyl(methylcyclopentadienyl)(nitrosyl)molybdenum]", "inhibitor": "SiMe₂(NMe₂)₂ [bis(dimethylamino)dimethylsilane]", "co-reactant": "H₂ [hydrogen]", "series": ["Selective deposition: each precursor, after SiMe₂(NMe₂)₂ [bis(dimethylamino)dimethylsilane], on two surfaces. The first is bare Mo(110), and the second is amorphous SiO₂ with 4.1 OH per nm²", "Selective deposition: Mo(MeCp)(CO)₂(NO) [dicarbonyl(methylcyclopentadienyl)(nitrosyl)molybdenum], after each inhibitor, on two surfaces. The first is bare Mo(110), and the second is amorphous SiO₂ with 4.1 OH per nm²"], "method": "Plane-wave PAW DFT, on periodic slabs. Learned potentials quenched any glass and proposed the poses and paths, and r²SCAN+rVV10 refined the lowest, so it gives the structures, bond lengths and charges. The other functionals' energies are single points on those structures, with hybrids only where the slab has a gap. A lower pose or path may exist, and only a few sorts of first reaction were searched. On a layer those were up to three sorts at what is left of the surface, and one attack on the inhibitor.", "known_errors": "Such calculations failed our test of whether they predict a measured selectivity. A kinetic rule, which we fixed beforehand, turned their energies into a call of growth on one surface, on the other, or with no selectivity. It was right for 22 of 50 published cases (44%), where always saying “no selectivity” is right for 25. Of the 25 selective cases it got 6 and had 3 backwards, and it called 9 of the other 25 selective. Where all the functionals agreed it was right for 19 of 38. On 24 further cases it got 11, as does that same guess. This tests the slabs, the energies and that rule together, and says nothing of any one energy's accuracy. The simpler comparisons of rates that are given here weren't tested themselves, and neither they nor the methods' agreement should be read as a forecast of whether or where a film grows. Each surface is one small, ideal patch, which is taken to stay as it is. A rate is that of the most reactive site that was found, however scarce, so a face with few such sites can seem as reactive as one with many. Steps, grain boundaries, dirt, later reactions, the precursor's decomposition in the gas and the growth of nuclei are left out, so a ratio of first steps' rates isn't a film's selectivity. This method's transition states missed our check against measurements: r²SCAN+rVV10 put 18 of 19, mostly of small molecules on silicon and metals, lower against the gas than experiments do, and was off by 0.38 eV on average (76% of their mean size, or 3.7 decades in a rate at 250 °C), and rev-vdW-DF2 by 0.30 eV (59%). A second check judged r²SCAN+rVV10's mean errors by pass marks that we fixed beforehand. Its measurements are mostly of small molecules, and its desorptions mostly of weakly bound ones, near 200 K. The 55 free-energy barriers to desorption from metals were 22% off, mostly too high, which passes, but is no better than guessing one value for all (rev-vdW-DF2 was 30% off, mostly too low, and misses). Without Au and Ag r²SCAN+rVV10's error is 32%, which would miss. The 31 on bare oxides and graphite were 18% off, which passes (rev-vdW-DF2 was 29% off, and misses). The 20 prefactors of desorption were 1.5 decades off, mostly too high, which only just passes, but is no better than guessing one value for all. The 16 free-energy barriers to a first reaction on metals were 26% off, mostly too low, which misses (rev-vdW-DF2 was 26% off, mostly too low, and misses). The 14 free-energy barriers to a layer's decomposition on metals were 51% off, mostly too high, which misses, and is no better than guessing one value for all (rev-vdW-DF2 was 50% off, and misses). The worst was four times too high, in a perfect layer that left its fragments no free site, and 3 more layers gave no value. The 10 chances that a precursor reacts at a collision were 4.2 decades off, too high in 8, which misses, and is no better than guessing one value for all (rev-vdW-DF2 was 4.0 decades off, too high in 8, and misses). About half of those references are our estimates from the dose that saturates a face, whereas the calculation is for its best site. The 12 chances that H₂ or CH₄ reacts at a collision with a metal were 1.6 decades off, too high in 12, which passes (rev-vdW-DF2 was 1.0 decades off, too high in 10, and passes). The 43 full layers' densities were 27% off, which misses. On metals the outcome was right for 42 of 43 molecules that react on heating, and 18 of 27 that leave whole, which misses. Another 5 of its slowest cases hadn't ended. No rate was checked for a precursor of Mo, Ru or Hf, on a native oxide, or for any precursor on a layer. The SiO₂ slab isn't in its lowest form. The values here count from the slab as it was prepared, unless they say otherwise.", "definitions": "Energies are electronic ones, in eV, with no zero-point term. A binding energy, a top and a reaction energy count from the surface and the molecule apart, and are negative where they lie lower. A reaction's top is its highest saddle, or what stands in for one, and its products may lie higher still. Its barrier is that top above the whole molecule's bound state, as it's given. No barrier was searched between that state and the gas or a path's start, so the desorption barrier is taken as the binding's size. A reaction's values are those of the site where its path was followed, and its product may lie lower at another. A table of the fastest reaction's rates takes each method's own fastest at each temperature. But on a layer each reaction's way in from the gas was followed too, and gives the top where it's the harder step. A layer's loss counts from the intact layer, with any co-reactant apart. It's that of one of the better-held molecules, so a weaker one may go sooner, and the last ones later. A method that has no value for it is given r²SCAN+rVV10's in the fates. Those and the uptakes are a freshly dosed layer's, before any co-reactant. A star marks what is bound to the surface, and ·H a molecule or ligand that has taken up a hydrogen.", "rates": {"about": "Rates are by transition-state theory, from each named method's energies on r²SCAN+rVV10's structures, with a value for each temperature. The spread is the range of the methods' logarithms. rev-vdW-DF2 and optB88-vdW are close kin, so their agreement shows little. Gases are ideal, with their translation, rigid rotation, symmetry number and spin. Calculated vibrations are r²SCAN+rVV10's harmonic ones, of the whole molecule and of the surface's light atoms that it engages. A small imaginary one counts as real, and any under 50 cm⁻¹ is raised to that. Estimated vibrations come from a rule of ours, which turns a gas's rigid motions into soft vibrations and is fitted to calculated ones, so their prefactors are only typical ones. On 919 calculated states, most of them outside that fit, it misses the free energy's thermal part by 12% on average (about 13-fold in a rate at 280 °C), and by far more with bulky ligands, so it's shifted to match a like calculated state where there is one. For a bulky precursor that is bonded or reacting on an insulator's layer, that shift instead comes from fits of ours to how tightly its structure is held, made on about 4,000 calculated states. With each face left out in turn, they miss those states' thermal part by 5% on average (about threefold in a rate at 250 °C). They're less sure in the most crowded states, and at a top that is no saddle. On a conductor's layer the same fits are used, and are less sure, since they were made on insulators. They're corrected there by half of their mean miss on the clean face, for that precursor or else for others. Every site is taken to cover 0.2 nm², to match the calculated one, to ignore its neighbours and to trap each molecule that strikes it while it's empty. Desorption follows from that by detailed balance. “At once” marks a constant over kT/h, about 10¹³ s⁻¹, where this theory fails and no spread is given. A reaction's rate is how fast an unreacted site is converted for good, if that were its only reaction. A product can fall back until its by-product leaves, or until a further step uses it up, which is assumed to take a second. Only the time that a site spends unreacted is counted, so a rate can exceed that step's. A reaction with no barrier, whose product lies below the bound molecule, is taken straight from the gas, with no wait as that molecule, so its rate is an upper limit. A layer's group that leaves as a molecule counts as lost only once it's in the gas. An H atom that splits off an arriving molecule on a metal is assumed not to return. The rate includes the wait for a molecule, so it can't exceed the collisions, and methods that all reach that limit may still differ on the barrier. Tunnelling, other conformers and a weakly bound molecule's free gliding are left out, so the spread isn't the whole error. These are single steps on an ideal face, and not rates of growth.", "celsius": [150, 250, 350], "pressures_Pa": {"precursor": 10, "inhibitor": 100, "co-reactant": 100}}, "surfaces": {"Mo(110)": {"is": "bare Mo(110)", "work_function_eV": {"r²SCAN+rVV10": 4.74}}, "SiO₂": {"is": "amorphous SiO₂ with 4.1 OH per nm²", "note": "This is one patch of 1.5 nm² of one glass, whose sites differ from each other and from other patches'. It has strained small rings, and hollows about 5 Å deep.", "slab's_band_edges_from_the_vacuum_eV": {"r²SCAN+rVV10": {"highest_filled": -8.15, "lowest_empty": -1.93}, "HSE06-D3(BJ)": {"highest_filled": -9.09, "lowest_empty": -1.75}}}}, "precursor_on_the_clean_surfaces": {"Mo(110)": {"cell": "1.12 nm², 64 atoms before the gas, 3×3 k-points and 540 eV", "doubts": ["Some of these results are doubtful; see the notes after them."], "whole_molecule": {"held_by": "3 bonds between its N and the face's Mo, 3 bonds between its Mo and the face's Mo, 6 bonds between its C and the face's Mo and 5 bonds between its O and the face's Mo", "shortest_distances_Å": {"its N to the face's Mo": 2.09, "its Mo to the face's Mo": 2.8, "its C to the face's Mo": 2.18}, "its_most_stretched_bond": "N–O, by 24%", "bader_charge_of_the_bound_molecule_e": -2.99, "binding_energy_eV": {"r²SCAN+rVV10": -6.82, "rev-vdW-DF2": -6.15, "optB88-vdW": -5.97, "spread": "0.85 eV (12%)"}, "vibrations": "calculated", "desorption": {"log10_prefactor_per_second_at_250_C": 21.5, "log10_rate_constant_per_second": {"r²SCAN+rVV10": [-60.1, -44.5, -33.9], "rev-vdW-DF2": [-52.1, -38.0, -28.5], "optB88-vdW": [-50.0, -36.3, -27.0], "spread": [10.1, 8.2, 6.9]}}}, "fastest_reaction_by_r²SCAN+rVV10_at_250_C": {"equation": "Mo(MeCp)(CO)₂(NO) → O* + C₈H₇MoNO₂*", "doubts": ["Some of these results are doubtful; see the notes after them."], "sort": "scission of its N–O bond", "lengths_at_its_top_Å": {"N–O, parting": 1.6}, "bader_charge_of_the_gas's_atoms_at_its_end_e": -3.93, "reaction_energy_eV": {"r²SCAN+rVV10": -10.72, "rev-vdW-DF2": -9.84, "optB88-vdW": -9.71, "spread": "1.01 eV (9%)"}, "vibrations": "calculated", "log10_prefactor_per_second_at_250_C": 13.2, "notes_on_the_results": {"doubts": ["Its reaction energy is that of a lower form of the product, to which no way was calculated."]}}, "other_reactions": [{"equation": "Mo(MeCp)(CO)₂(NO) → Mo(MeCp)(CO)₂* + NO*", "doubts": ["Some of these results are doubtful; see the notes after them."], "r²SCAN+rVV10": {"reaction_energy_eV": -6.86}, "notes_on_the_results": {"doubts": ["Its reaction energy is that of a lower form of the product, to which no way was calculated."]}}], "notes_on_the_results": {"doubts": ["The bound molecule has a bond far longer than in the gas (N–O, by 24%), so it's only loosely called whole."]}}, "SiO₂": {"cell": "1.45 nm², 101 atoms before the gas, 1×1 k-points and 540 eV", "doubts": ["Some of these results are doubtful; see the notes after them."], "whole_molecule": {"held_by": "2 hydrogen bonds between its O and the face's H", "shortest_distances_Å": {"its O to the face's H": 1.76}, "its_most_stretched_bond": "N–O, by 3%", "bader_charge_of_the_bound_molecule_e": 0.03, "binding_energy_eV": {"r²SCAN+rVV10": -1.17, "rev-vdW-DF2": -1.04, "optB88-vdW": -1.4, "HSE06-D3(BJ)": -1.32, "ωB97M-V": -1.34, "spread": "0.36 eV (31%)"}, "vibrations": "calculated", "desorption": {"log10_prefactor_per_second_at_250_C": 19.3, "log10_rate_constant_per_second": {"r²SCAN+rVV10": [6.5, 9.0, 10.6], "rev-vdW-DF2": [8.1, 10.2, 11.7], "optB88-vdW": [3.7, 6.7, 8.7], "HSE06-D3(BJ)": [4.7, 7.5, 9.4], "ωB97M-V": [4.5, 7.3, 9.2], "spread": [4.4, 3.5, 3.0]}}}, "fastest_reaction_by_r²SCAN+rVV10_at_250_C": {"equation": "O–H* + Mo(MeCp)(CO)₂(NO) → O–Mo(CO)₂(NO)* + MeCpH", "sort": "exchange of its MeCp with the face's O–H", "lengths_at_its_top_Å": {"O–H, parting": 0.98, "H–C, forming": 1.93, "Mo–O, forming": 2.52}, "reaction_energy_with_the_by_product_in_the_gas_eV": {"r²SCAN+rVV10": 0.56, "rev-vdW-DF2": 0.67, "optB88-vdW": 0.36, "HSE06-D3(BJ)": 0.55, "ωB97M-V": 0.63, "spread": "0.31 eV (55%)"}, "desorption_barrier_of_the_by_product_eV": {"r²SCAN+rVV10": 1.0, "rev-vdW-DF2": 0.9, "optB88-vdW": 1.02, "HSE06-D3(BJ)": 0.94, "ωB97M-V": 1.04, "spread": "0.14 eV (14%)"}, "vibrations": "calculated"}, "other_reactions": [{"equation": "Mo(MeCp)(CO)₂(NO) → Mo(MeCp)(CO)(NO)* + CO", "doubts": ["Some of these results are doubtful; see the notes after them."], "r²SCAN+rVV10": {"reaction_energy_with_the_by_product_in_the_gas_eV": 0.7}, "notes_on_the_results": {"doubts": ["Another proposed path, which might be lower, came to nothing in DFT."]}}], "notes_on_the_results": {"doubts": ["D3's coefficients for Mo switch near these structures, by a step of about 0.09 eV for each such atom, so HSE06-D3(BJ)'s values are less sure."]}}}, "inhibitor_on_the_clean_surfaces": {"Mo(110)": {"cell": "1.12 nm², 64 atoms before the gas, 3×3 k-points and 510 eV", "doubts": ["Some of these results are doubtful; see the notes after them."], "whole_molecule": {"held_by": "2 bonds between its N and the face's Mo, 2 bonds between its Si and the face's Mo and 2 bonds between its C and the face's Mo", "shortest_distances_Å": {"its N to the face's Mo": 2.25, "its Si to the face's Mo": 2.76, "its C to the face's Mo": 2.63}, "its_most_stretched_bond": "Si–N, by 16%", "bader_charge_of_the_bound_molecule_e": -0.75, "binding_energy_eV": {"r²SCAN+rVV10": -1.84, "rev-vdW-DF2": -1.55, "optB88-vdW": -1.46, "spread": "0.38 eV (21%)"}, "vibrations": "calculated", "desorption": {"log10_prefactor_per_second_at_250_C": 21.4, "log10_rate_constant_per_second": {"r²SCAN+rVV10": [-0.8, 3.5, 6.3], "rev-vdW-DF2": [2.6, 6.2, 8.7], "optB88-vdW": [3.7, 7.1, 9.4], "spread": [4.5, 3.6, 3.1]}}}, "fastest_reaction_by_r²SCAN+rVV10_at_250_C": {"equation": "SiMe₂(NMe₂)₂ → C₆H₁₇N₂Si* + H*, by C–H scission", "doubts": ["Some of these results are doubtful; see the notes after them."], "sort": "scission of one of its C–H bonds", "lengths_at_its_top_Å": {"C–H, parting": 1.44}, "bader_charge_of_the_gas's_atoms_at_its_end_e": -1.15, "reaction_energy_eV": {"r²SCAN+rVV10": -2.79, "rev-vdW-DF2": -2.43, "optB88-vdW": -2.37, "spread": "0.42 eV (15%)"}, "vibrations": "calculated and estimated", "log10_prefactor_per_second_at_250_C": 13.2, "notes_on_the_results": {"doubts": ["Its reaction energy is that of a lower form of the product, to which no way was calculated."]}}, "other_reactions": [{"equation": "SiMe₂(NMe₂)₂ → SiMe₂(NMe₂)* + NMe₂*", "doubts": ["Some of these results are doubtful; see the notes after them."], "r²SCAN+rVV10": {"reaction_energy_eV": -2.49}, "notes_on_the_results": {"doubts": ["On its path the molecule comes near its periodic image, so the values include that contact."]}}], "notes_on_the_results": {"doubts": ["The bound molecule comes within 3.0 Å of its periodic image, so its energy includes that contact."]}}, "SiO₂": {"cell": "1.45 nm², 101 atoms before the gas, 1×1 k-points and 540 eV", "whole_molecule": {"held_by": "2 hydrogen bonds between its N and the face's H", "shortest_distances_Å": {"its N to the face's H": 1.6}, "bader_charge_of_the_bound_molecule_e": 0.17, "binding_energy_eV": {"r²SCAN+rVV10": -1.3, "rev-vdW-DF2": -1.23, "optB88-vdW": -1.45, "HSE06-D3(BJ)": -1.28, "ωB97M-V": -1.21, "spread": "0.24 eV (18%)"}, "vibrations": "calculated", "desorption": {"log10_prefactor_per_second_at_250_C": 20.2, "log10_rate_constant_per_second": {"r²SCAN+rVV10": [5.7, 8.5], "rev-vdW-DF2": [6.5, 9.1, 10.9], "optB88-vdW": [3.9, 7.0, 9.1], "HSE06-D3(BJ)": [5.9, 8.6, 10.4], "ωB97M-V": [6.7, 9.3, 11.0]}}}, "fastest_reaction_by_r²SCAN+rVV10_at_250_C": {"equation": "O–H* + SiMe₂(NMe₂)₂ → O–SiMe₂(NMe₂)* + HNMe₂", "sort": "exchange of its NMe₂ with the face's O–H", "lengths_at_its_top_Å": {"O–H, parting": 1.95, "H–N, forming": 1.02, "Si–O, forming": 2.2}, "desorption_barrier_of_the_by_product_eV": {"r²SCAN+rVV10": 0.41, "rev-vdW-DF2": 0.37, "optB88-vdW": 0.54, "HSE06-D3(BJ)": 0.41, "ωB97M-V": 0.45, "spread": "0.17 eV (41%)"}, "vibrations": "calculated", "log10_prefactor_per_second_at_250_C": 11.3}}}, "inhibitor_layers": {"Mo(110)": {"form": "a layer of SiC₆H₁₇N₂ from SiMe₂(NMe₂)₂, held by C–Mo and N–Mo bonds (SiMe₂(NMe₂)₂ → SiC₆H₁₇N₂* + ½ H₂)", "doubts": ["Some of these results are doubtful; see the notes after them."], "molecules_in_the_cell": 3, "molecules_per_nm2": 2.0, "height_Å": 5.6, "bonds_to_the_face": {"C–Mo": {"for_each_molecule": 2.3, "mean_Å": 2.39}, "N–Mo": {"for_each_molecule": 1.7, "mean_Å": 2.5}}, "share_of_the_face_hidden_from_above": 0.94, "widest_opening_from_above_Å": 1.3, "widest_opening_with_one_missing_Å": 5.2, "energy_of_adding_the_first_eV": {"r²SCAN+rVV10": -2.08, "rev-vdW-DF2": -1.85, "optB88-vdW": -1.8, "spread": "0.28 eV (13%)"}, "loss_by_heat": {"equation": "C₆H₁₇N₂Si* → CH₂* + C₅H₁₅N₂Si*", "doubts": ["Only the scission of one of each molecule's Si–C bonds was searched. Its other bonds may part far sooner.", "Some of these results are doubtful; see the notes after them."], "reaction_energy_eV": {"r²SCAN+rVV10": -0.36, "rev-vdW-DF2": -0.3, "optB88-vdW": -0.18, "spread": "0.18 eV (50%)"}, "vibrations": "calculated and estimated", "log10_rate_of_crossing_its_top_per_molecule_per_second": {"r²SCAN+rVV10": [10.2, 10.7, 11.1], "rev-vdW-DF2": [10.7, 11.1, 11.4], "optB88-vdW": [9.7, 10.7]}, "notes_on_the_results": {"doubts": ["By r²SCAN+rVV10 at 250 °C its product mostly falls back, so its rate of crossing is an upper limit on its decomposing by this path.", "In C₆H₁₇N₂Si* → CH₂* + C₅H₁₅N₂Si* nothing was followed to the gas. Its products lie where the path ended, which may be far above their lowest places. So the molecule may decompose nearly as fast as it crosses that top."]}}, "notes_on_the_results": {"doubts": ["The program warned of the cell with 4 molecules (density in vacuum)."]}}, "SiO₂": {"form": "a layer of SiC₄H₁₂N from SiMe₂(NMe₂)₂, held by Si–O bonds, in place of some of the face's H (SiMe₂(NMe₂)₂ + H* → SiC₄H₁₂N* + C₂H₇N)", "molecules_in_the_cell": 3, "molecules_per_nm2": 2.1, "height_Å": 3.8, "bonds_to_the_face": {"Si–O": {"for_each_molecule": 1.0, "mean_Å": 1.68}}, "share_of_the_face_hidden_from_above": 0.74, "widest_opening_from_above_Å": 4.0, "widest_opening_with_one_missing_Å": 6.1, "face's_protons_left_in_the_cell": {"O–H": 3}, "energy_of_adding_the_first_eV": {"r²SCAN+rVV10": -1.47, "rev-vdW-DF2": -1.4, "optB88-vdW": -1.56, "HSE06-D3(BJ)": -1.49, "ωB97M-V": -1.41, "spread": "0.16 eV (11%)"}, "loss_by_heat": {"equation": "C₄H₁₂NOSi* + H* → C₄H₁₃NOSi", "doubts": ["Some of these results are doubtful; see the notes after them."], "reaction_energy_with_the_by_product_in_the_gas_eV": {"r²SCAN+rVV10": 2.52, "rev-vdW-DF2": 2.26, "optB88-vdW": 2.59, "HSE06-D3(BJ)": 2.54, "ωB97M-V": 2.56, "spread": "0.33 eV (13%)"}, "vibrations": "calculated", "log10_rate_per_molecule_per_second": {"r²SCAN+rVV10": [-11.2, -6.6, -3.4], "rev-vdW-DF2": [-9.2, -4.9, -2.0], "optB88-vdW": [-10.5, -5.7, -2.6], "HSE06-D3(BJ)": [-10.9, -6.3, -3.2], "ωB97M-V": [-10.9, -6.3, -3.2], "spread": [2.0, 1.7, 1.4]}, "notes_on_the_results": {"doubts": ["Another proposed path, which might be lower, came to nothing in DFT.", "A path with a saddle 0.22 eV lower was passed over, for its poorer product or its other stages.", "The layer is crowded, in that its weakest molecule gains 0.5 eV less than a lone one in r²SCAN+rVV10. Any one molecule's loss can relieve that, so a fast loss may only thin the layer."]}}, "loss_by_H₂": {"equation": "C₄H₁₂NSi* + H₂ → C₄H₁₃NSi + H*", "doubts": ["Some of these results are doubtful; see the notes after them."], "reaction_energy_with_the_by_product_in_the_gas_eV": {"r²SCAN+rVV10": 1.38, "rev-vdW-DF2": 1.21, "optB88-vdW": 1.52, "HSE06-D3(BJ)": 1.34, "ωB97M-V": 1.49, "spread": "0.31 eV (22%)"}, "vibrations": "calculated", "log10_rate_per_molecule_per_second": {"r²SCAN+rVV10": [-27.7, -21.8, -17.7], "rev-vdW-DF2": [-26.4, -20.7, -16.8], "optB88-vdW": [-27.9, -21.9, -17.8], "HSE06-D3(BJ)": [-27.3, -21.4, -17.4], "ωB97M-V": [-30.0, -23.6, -19.2], "spread": [3.6, 2.9, 2.4]}, "notes_on_the_results": {"doubts": ["The layer is crowded, in that its weakest molecule gains 0.5 eV less than a lone one in r²SCAN+rVV10. Any one molecule's loss can relieve that, so a fast loss may only thin the layer."]}}}}, "precursor_on_a_full_layer": {"Mo(110)": {"note": "These take the layer as given, though r²SCAN+rVV10 doesn't show it to stay at 150 or 250 or 350 °C.", "cell": "1.54 nm², with 166 atoms in the slab and its layer, 2×2 k-points and a cutoff of 540 eV", "not_searched": ["The clean face's reaction Mo(MeCp)(CO)₂(NO) → Mo(MeCp)(CO)₂* + NO* wasn't searched here."], "whole_molecule": {"held_by": "no bond or hydrogen bond, going by distances", "shortest_distances_Å": {"its O to an inhibitor's H": 2.46}, "height_of_its_Mo_above_the_undisturbed_layer's_highest_heavy_atom_Å": 1.9, "bader_charge_of_the_bound_molecule_e": -0.29, "binding_energy_eV": {"r²SCAN+rVV10": -0.7, "rev-vdW-DF2": -0.6, "optB88-vdW": -0.86, "spread": "0.26 eV (37%)"}, "vibrations": "estimated", "desorption": {"log10_prefactor_per_second_at_250_C": 17.9, "log10_rate_constant_per_second": {"r²SCAN+rVV10": [10.8, 12.2, 13.1], "rev-vdW-DF2": [12.1, "at once", "at once"], "optB88-vdW": [9.0, 10.7, 11.8], "spread": [3.1, null, null]}}}, "other_reactions": [{"equation": "[C₆H₁₇N₂Si]* + Mo(MeCp)(CO)₂(NO) → [C₆H₁₇N₂Si]Mo(MeCp)(CO)(NO)* + CO, where the inhibitor's group is in square brackets", "doubts": ["Some of these results are doubtful; see the notes after them."], "r²SCAN+rVV10": {"reaction_energy_with_the_by_product_in_the_gas_eV": 1.14}, "notes_on_the_results": {"doubts": ["Its saddle wasn't followed down to the reactants and the products."]}}]}, "SiO₂": {"cell": "1.45 nm², with 152 atoms in the slab and its layer, 1×1 k-points and a cutoff of 540 eV", "doubts": ["Some of these results are doubtful; see the notes after them."], "whole_molecule": {"held_by": "no bond or hydrogen bond, going by distances", "shortest_distances_Å": {"its H to the face's Si": 3.08}, "height_of_its_Mo_above_the_undisturbed_layer's_highest_heavy_atom_Å": 1.5, "bader_charge_of_the_bound_molecule_e": -0.01, "binding_energy_eV": {"r²SCAN+rVV10": -0.77, "rev-vdW-DF2": -0.72, "optB88-vdW": -1.01, "HSE06-D3(BJ)": -0.82, "ωB97M-V": -0.85, "spread": "0.29 eV (38%)"}, "vibrations": "estimated", "desorption": {"log10_prefactor_per_second_at_250_C": 17.9, "log10_rate_constant_per_second": {"r²SCAN+rVV10": [10.1, 11.6, 12.6], "rev-vdW-DF2": [10.7, 12.1, 13.0], "optB88-vdW": [7.2, 9.2, 10.6], "HSE06-D3(BJ)": [9.4, 11.1, 12.2], "ωB97M-V": [9.1, 10.8]}}}, "fastest_reaction_by_r²SCAN+rVV10_at_250_C": {"equation": "[C₄H₁₂NSi]* + Mo(MeCp)(CO)₂(NO) → [C₄H₁₂NSi]Mo(MeCp)(CO)(NO)* + CO, where the inhibitor's group is in square brackets", "doubts": ["Some of these results are doubtful; see the notes after them."], "sort": "an attack at a lone pair of the inhibitor's N", "lengths_at_its_top_Å": {"Mo–C, parting": 2.42, "Mo–N, forming": 2.68}, "reaction_energy_with_the_by_product_in_the_gas_eV": {"r²SCAN+rVV10": 0.81, "rev-vdW-DF2": 0.85, "optB88-vdW": 0.68, "HSE06-D3(BJ)": 0.74, "ωB97M-V": 0.32, "spread": "0.53 eV (65%)"}, "desorption_barrier_of_the_by_product_eV": {"r²SCAN+rVV10": 0.17, "rev-vdW-DF2": 0.17, "optB88-vdW": 0.25, "HSE06-D3(BJ)": 0.2, "ωB97M-V": 0.18, "spread": "0.08 eV (47%)"}, "vibrations": "estimated", "log10_prefactor_per_second_at_250_C": 12.2, "notes_on_the_results": {"doubts": ["Its saddle wasn't followed down to the reactants and the products."]}}, "other_reactions": [{"equation": "Mo(MeCp)(CO)₂(NO) → Mo(MeCp)(CO)(NO)* + CO", "doubts": ["Some of these results are doubtful; see the notes after them."], "r²SCAN+rVV10": {"reaction_energy_with_the_by_product_in_the_gas_eV": 1.47}, "notes_on_the_results": {"doubts": ["Its saddle wasn't followed down to the reactants and the products."]}}], "notes_on_the_results": {"doubts": ["D3's coefficients for Mo switch near these structures, by a step of about 0.11 eV for each such atom, so HSE06-D3(BJ)'s values are less sure."]}}}, "precursor_on_a_layer_with_one_molecule_missing": {"Mo(110)": {"note": "These take the layer as given, though r²SCAN+rVV10 doesn't show it to stay at 150 or 250 or 350 °C.", "cell": "1.54 nm², with 140 atoms in the slab and its layer, 2×2 k-points and a cutoff of 540 eV", "doubts": ["Some of these results are doubtful; see the notes after them."], "not_searched": ["No further reaction was searched, since in the learned potential the precursor reacts freely with the face itself."], "whole_molecule": {"held_by": "bonding of its N to the face's Mo, bonding of its C to the face's Mo, bonding of its Mo to the face's Mo and bonding of its O to the face's Mo", "shortest_distances_Å": {"its C to the face's Mo": 2.17, "its N to the face's Mo": 2.11}, "height_of_its_Mo_above_the_undisturbed_layer's_highest_heavy_atom_Å": -2.4, "bader_charge_of_the_bound_molecule_e": -3.41, "binding_energy_eV": {"r²SCAN+rVV10": -6.69, "rev-vdW-DF2": -6.0, "optB88-vdW": -5.92, "spread": "0.77 eV (12%)"}, "vibrations": "estimated", "desorption": {"log10_prefactor_per_second_at_250_C": 21.7, "log10_rate_constant_per_second": {"r²SCAN+rVV10": [-57.6, -42.4, -32.1], "rev-vdW-DF2": [-49.4, -35.8, -26.6], "optB88-vdW": [-48.5, -35.0, -25.9], "spread": [9.1, 7.4, 6.2]}}}, "other_reactions": [{"equation": "Mo(MeCp)(CO)₂(NO) → its products* (N–O parted)", "doubts": ["Some of these results are doubtful; see the notes after them."], "r²SCAN+rVV10": {"reaction_energy_eV": -10.33}, "notes_on_the_results": {"doubts": ["No barrier was found.", "That nothing hinders its way from the gas is the learned potential's finding alone."]}}], "notes_on_the_results": {"doubts": ["It counts as whole here, but has taken so much charge from the surface that it has all but reacted."]}}, "SiO₂": {"cell": "1.45 nm², with 135 atoms in the slab and its layer, 1×1 k-points and a cutoff of 540 eV", "whole_molecule": {"held_by": "no bond or hydrogen bond, going by distances", "shortest_distances_Å": {"its O to an inhibitor's H": 2.5}, "height_of_its_Mo_above_the_undisturbed_layer's_highest_heavy_atom_Å": -0.6, "bader_charge_of_the_bound_molecule_e": 0.0, "binding_energy_eV": {"r²SCAN+rVV10": -0.77, "rev-vdW-DF2": -0.66, "optB88-vdW": -1.01, "HSE06-D3(BJ)": -0.85, "ωB97M-V": -0.88, "spread": "0.35 eV (45%)"}, "vibrations": "estimated", "desorption": {"log10_prefactor_per_second_at_250_C": 17.9, "log10_rate_constant_per_second": {"r²SCAN+rVV10": [10.0, 11.5, 12.5], "rev-vdW-DF2": [11.4, 12.7, "at once"], "optB88-vdW": [7.1, 9.2, 10.6], "HSE06-D3(BJ)": [9.1, 10.8], "ωB97M-V": [8.7, 10.5, 11.7]}}}, "fastest_reaction_by_r²SCAN+rVV10_at_250_C": {"equation": "O–H* + Mo(MeCp)(CO)₂(NO) → O–Mo(CO)₂(NO)* + MeCpH", "doubts": ["Some of these results are doubtful; see the notes after them."], "sort": "exchange of its MeCp with the face's O–H", "lengths_at_its_top_Å": {"O–H, parting": 0.98, "H–C, forming": 2.07, "Mo–O, forming": 2.54}, "reaction_energy_with_the_by_product_in_the_gas_eV": {"r²SCAN+rVV10": 1.27, "rev-vdW-DF2": 1.34, "optB88-vdW": 1.03, "HSE06-D3(BJ)": 1.27, "ωB97M-V": 1.36, "spread": "0.33 eV (26%)"}, "desorption_barrier_of_the_by_product_eV": {"r²SCAN+rVV10": 1.23, "rev-vdW-DF2": 1.12, "optB88-vdW": 1.3, "HSE06-D3(BJ)": 1.09, "ωB97M-V": 1.3, "spread": "0.21 eV (17%)"}, "vibrations": "calculated and estimated", "notes_on_the_results": {"doubts": ["Its saddle wasn't followed down to the reactants and the products.", "The search met a form of the layer that lies 0.30 eV below the one that it was given, and its energies count from that."]}}, "other_reactions": [{"equation": "Mo(MeCp)(CO)₂(NO) → Mo(MeCp)(CO)(NO)* + CO", "r²SCAN+rVV10": {"reaction_energy_with_the_by_product_in_the_gas_eV": 1.3}, "notes_on_the_results": {"doubts": ["The search met a form of the layer that lies 0.30 eV below the one that it was given, and its energies count from that."]}}, {"equation": "[C₄H₁₂NSi]* + Mo(MeCp)(CO)₂(NO) → [C₄H₁₂NSi]Mo(MeCp)(CO)(NO)* + CO, where the inhibitor's group is in square brackets", "doubts": ["Its by-product was started where a simple model of dispersion holds it well, so it may bind more strongly elsewhere on the surface.", "Some of these results are doubtful; see the notes after them."], "r²SCAN+rVV10": {"reaction_energy_with_the_by_product_in_the_gas_eV": 1.01}, "notes_on_the_results": {"doubts": ["Its saddle wasn't followed down to the reactants and the products.", "The search met a form of the layer that lies 0.30 eV below the one that it was given, and its energies count from that."]}}], "notes_on_the_results": {"doubts": ["The search met a form of the layer that lies 0.30 eV below the one that it was given, and its energies count from that."]}}}, "comparison": {"about": "These are calculated steps on ideal slabs, and no forecast of whether or where a film grows, even where the methods agree. A rule that we built on such steps called 22 of 50 published cases of selective deposition rightly (44%), where always saying “no selectivity” gets 25. What follows comes from the same states as the rates above. The precursor's uptake is how often an empty site gains it for at least a second. Where the bound molecule stays that long, every collision is assumed to count, less any that a calculated saddle before that state turns back. Otherwise it's the collisions times the chance of its likeliest reaction that leaves its central atom there. It has a range where a product can fall back or carry that atom off, or where the whole molecule, if it ignored its neighbours, would fill most sites but leaves within a second, as the further step that uses that state up takes a second or no time. Where r²SCAN+rVV10 has a by-product leave within that second, its calculated exit is the further step, and gives no range. By our own criterion the inhibitor stays where a lone molecule takes the layer's form within 100 s at 100 Pa, and then can't return to the gas within a second. A form that loses an H to a metal, or an acidic one to a bare metallic nitride's N or a metal's adsorbed O (whose hop to the metal is assumed), stays instead unless it's over 0.2 eV uphill in free energy, with that H adsorbed or gone as H₂ at 0.1 Pa, and always where we lack the H's energy. The layer is then taken to be complete, unless heat removes one of its molecules, or takes one over the top of a scission on a metal (other than a β hydrogen's), within a second, which may only thin it, and the precursor then has no rate. Nor has it where a form that wouldn't last crosses such a top, or loses one of two fragments other than H, sooner than it returns to the gas. Otherwise, where no form stays the surface is taken to be clean, though a few molecules may still break there, and where only another form does, whose layer wasn't calculated, the precursor has no rate. A layer is full by our own cut-off on what a further molecule gains, and a missing molecule's site is as it was before the inhibitor came. Further bonds, cross-links and reactions of a molecule's leftover ligands are left out, and only a few sorts of loss were searched. A form that has given off a by-product is assumed not to return, though on a hydroxylated oxide it might, by taking a neighbouring OH's proton.", "the_inhibitor's_fate": {"Mo(110)": {"note": "These leave out a possible way of decomposing, which wasn't searched.", "r²SCAN+rVV10": ["thins or decomposes", "thins or decomposes", "thins or decomposes"], "rev-vdW-DF2": ["thins or decomposes", "thins or decomposes", "thins or decomposes"], "optB88-vdW": ["thins or decomposes", "thins or decomposes", "thins or decomposes"]}, "SiO₂": {"r²SCAN+rVV10": ["stays", "stays", "stays"], "rev-vdW-DF2": ["stays", "stays", "stays"], "optB88-vdW": ["stays", "stays", "stays"], "HSE06-D3(BJ)": ["stays", "stays", "stays"], "ωB97M-V": ["stays", "stays", "stays"]}}, "log10_of_the_precursor's_uptake_on_Mo(110)_over_that_on_SiO₂": {"without the inhibitor": {"r²SCAN+rVV10": [13.4, 11.8, 10.7], "rev-vdW-DF2": [15.3, 13.4, 12.0], "optB88-vdW": ["0.0 to 11.1", 9.9, 9.1], "spread": [15.3, 3.5, 2.9]}}, "at_250_C": {"the inhibitor": "By r²SCAN+rVV10, on Mo(110) the inhibitor thins or decomposes, and on SiO₂ it stays. On Mo(110) heat breaks up a better-held molecule of the layer in very roughly 10^-11 s (C₆H₁₇N₂Si* → CH₂* + C₅H₁₅N₂Si*, -0.4 eV), though its fragments may rejoin. What that leaves can differ from the calculated gap. On SiO₂ one more molecule would still lower the free energy, by up to 0.5 eV, so a real layer may be denser, and may block better. On SiO₂ each of its molecules keeps a reactive group on its Si, whose further reactions are left out.", "without the inhibitor": "By r²SCAN+rVV10, on Mo(110) the precursor binds by 6.8 eV and stays, and is assumed to be taken up at every collision, which is an upper limit, as any barrier on its way in is left out. On Mo(110) its bound state already has a bond far longer than in the gas, and so is partly reacted. On SiO₂ the precursor is taken up by reacting (O–H* + Mo(MeCp)(CO)₂(NO) → O–Mo(CO)₂(NO)* + MeCpH), at about 10^-8 s⁻¹. Its calculated uptake is at least tenfold faster on Mo(110) by all 3 methods."}}, "run_times": {"about": "Measured hours of all the calculations that this pair draws on, most of which other records share. A card is a GPU.", "programs": ["dft", "dft", "PET-MAD-S 1.6.0", "dft-python", "simple-dftd3 1.7"], "r²SCAN+rVV10": {"core_hours": 1894.12, "card_hours": 1.32}, "rev-vdW-DF2": {"core_hours": 200.69}, "optB88-vdW": {"core_hours": 201.61}, "HSE06-D3(BJ)": {"core_hours": 84.26, "card_hours": 0.06}, "ωB97M-V": {"core_hours": 352.11, "card_hours": 0.12}, "searches, and other runs": {"core_hours": 768.33, "card_hours": 0.25}}}